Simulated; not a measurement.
{"formula": "KC6HO4Cl2·2H2O", "space_group": "P2_1/c", "property": "surface energy and band edges", "of": {"face": "(1 0 -1)", "termination": "HO (out of KHOCl), with Cl (out of KHOCl) at 0.29 Å, H at 0.52 Å, CO at 0.61 Å, CHO (out of CHO2) at 0.76 Å, CH (out of CH2OCl) at 1.07 Å, C (out of C2O) at 1.42 Å, CO (out of C2O) at 1.65 Å, C at 1.81 Å, HOCl (out of CH2OCl) at 2.05 Å, O (out of CHO2) at 2.29 Å, KHO (out of KHOCl) at 2.77 Å, KCl (out of KHOCl) at 3.08 Å and H at 3.28 Å beneath it as cut"}, "method": {"name": "r²SCAN+rVV10 on a slab", "program": "dft"}, "notes": ["The cut isn't flat, but goes round some atoms.", "The cut breaks 2.4 K–Cl (3.27 to 3.39 Å) and 1.2 K–O (2.84 Å) bonds per nm², besides 8.5 H···O (1.65 to 1.98 Å) hydrogen bonds, for the two new faces together.", "The slab is bare and stoichiometric. A learned potential (PET-OMat) chose its cut and starting positions, from which r²SCAN+rVV10 relaxed it, with its middle held.", "The remaining notes are on the crystal's structure and ground state.", "The gap in r²SCAN+rVV10 is typically 20 to 30% too narrow, by our tests."], "caution": "Some of these results are doubtful; see the notes after them.", "structure": {"cell": {"a": 9.828, "b": 15.208, "c": 6.166, "beta": 98.15}, "sites": [["K", "4e", 0.1845, 0.0579, 0.1559], ["H", "4e", 0.2103, 0.2114, 0.8088], ["H", "4e", 0.3341, 0.1108, 0.6603], ["H", "4e", 0.3629, 0.2109, 0.9253], ["H", "4e", 0.3755, 0.0228, 0.5508], ["H", "4e", 0.4985, 0.6555, 0.9578], ["C", "4e", 0.0503, 0.7347, 0.3473], ["C", "4e", 0.1059, 0.6798, 0.8677], ["C", "4e", 0.1517, 0.6573, 0.3782], ["C", "4e", 0.2481, 0.6614, 0.8993], ["C", "4e", 0.2968, 0.6769, 0.4084], ["C", "4e", 0.3441, 0.7385, 0.9218], ["O", "4e", 0.0741, 0.217, 0.191], ["O", "4e", 0.1058, 0.5822, 0.3771], ["O", "4e", 0.2872, 0.173, 0.8674], ["O", "4e", 0.3011, 0.5869, 0.9078], ["O", "4e", 0.3722, 0.0861, 0.5331], ["O", "4e", 0.4757, 0.7206, 0.9547], ["Cl", "4e", 0.0049, 0.0917, 0.6523], ["Cl", "4e", 0.4106, 0.5901, 0.4325]], "relaxed_in": "r²SCAN+rVV10", "starting_structure": "a measured one from the Crystallography Open Database", "slab": {"atoms": 240, "thickness_A": 16.6, "surface_cell": {"a": 10.84, "b": 15.21, "gamma": 90.0}}}, "values": {"surface_energy_J_per_m2": null, "ionisation_energy_eV": null, "electron_affinity_eV": null}, "ground_state": {"method": "r²SCAN+rVV10", "program": "dft", "energy_above_hull_meV_per_atom": 228, "magnetic_order": "none"}, "notes_on_the_results": {"notes": ["More than 3.5 Å below the face, neighbouring atoms move 0.5 Å against each other as the slab relaxes, so it may no longer be a piece of this crystal. So its figures are unreliable, and none is given as a value.", "The remaining notes are on the crystal's structure and ground state.", "Its volume ends 7% smaller than in the measured structure from which it began. The calculation leaves out thermal and zero-point expansion."], "on_the_method": {"known_error": "None applies, since it gives no value."}}, "run_times": {"this_property": ["The learned potential PET-OMat, first guess at the structure, which DFT may not use (80 atoms): 31 s on 4 vCPUs (AMD EPYC).", "The learned potential PET-OMat, screening and relaxations of candidate slabs, 6 runs: from 11 s (at most 128 atoms) to 28 min (at most 200 atoms, 7 faces) on 16 vCPUs, summing to 61 min.", "r²SCAN+rVV10 relaxation in a fixed cell, 8 runs (cell with vacuum): from 1.7 min (160 atoms, 2 k-points, 16 steps) to 19 min (240 atoms, 4 k-points, 18 steps) on 16 vCPUs, summing to 48 min.", "r²SCAN+rVV10 single point, 14 runs: from 17 s (80 atoms, 24 k-points) to 3.2 min (240 atoms, 6 k-points, cell with vacuum) on 16 vCPUs, summing to 20 min.", "r²SCAN+rVV10 single point with band energies, 5 runs: from 20 s (80 atoms, 12 k-points, bands at 1 k-point) to 4.5 min (240 atoms, 6 k-points, bands at 14 k-points, cell with vacuum) on 16 vCPUs, summing to 14 min.", "HSE06 single point with band energies (80 atoms, 8 k-points, bands at 3 k-points): 31 s on 32 vCPUs (AMD EPYC).", "HSE06 single point, 3 runs (160 atoms, 2 k-points, cell with vacuum): 85 s to 9.4 min each on 16 vCPUs, summing to 16 min.", "Together these used 43 vCPU-hours.", "These runs were for 4 cuts of its faces together."]}}